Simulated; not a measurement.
{"formula": "RhPtCu2", "space_group": "R-3m", "property": "relaxed structure and formation energy", "method": {"name": "r²SCAN", "program": "dft", "known_error": "On alloys and other crystals with few anions or none in our tests, it missed measured formation enthalpies by 0.05 eV per atom and volumes by 1.5% on average. Its competing phases and elements may have used any of our builds. Put on one zero, their energies agreed within 0.13 meV per atom in nine of ten, but about one magnetic run in fifty ended in another state."}, "notes": ["A learned potential took the relaxation's first steps, and DFT finished it. No distortion of lower symmetry was looked for, except any that an order of spins or orbitals brings, so the crystal may be unstable against one.", "The values with spin–orbit coupling rest on a further run, with no atom moved and the spins started along c. All the others leave it out.", "The hull is built from a list of measured and predicted phases of these elements, in the same method. Most of those were relaxed by a learned potential and then loosely by DFT, which in a few left the potential's cell as it was.", "In our tests the cohesive energies of 22 transition metals missed by 0.4 eV per atom on average, and a compound carries its elements' errors in proportion.", "The states at the Fermi level are averaged over about 0.1 eV.", "The formation energy is relative to fcc Rh, fcc Pt and fcc Cu.", "Our list of phases has no other structure of this formula, so none was compared.", "The magnetic orders were compared without spin–orbit coupling, which is strong on Rh, and can change which is lowest.", "r²SCAN can give a metal moments that are too large, or that the real one lacks, and can choose the wrong order."], "caution": "Some of these results are doubtful; see the notes after them.", "values": {"formation_energy_eV_per_atom": -0.051, "energy_above_hull_meV_per_atom": 74, "cohesive_energy_eV_per_atom": 4.78, "band_gap_eV": 0.0, "states_at_fermi_level_per_eV_per_atom": 0.89, "unenhanced_sommerfeld_coefficient_mJ_per_K2_per_mol_of_atoms": 2.11, "density_g_per_cm3": 13.32, "volume_Å3_per_atom": 13.25, "magnetic_order": "ferromagnetic", "kind_of_order_is_decided_in_this_method": false, "net_moment_μB_per_formula_unit": 0.51, "formation_energy_with_spin_orbit_eV_per_atom": -0.048, "band_gap_with_spin_orbit_eV": 0.0, "states_at_fermi_level_with_spin_orbit_per_eV_per_atom": 0.89, "dimensions_of_bonding": 3, "is_polar": false, "nearest_neighbours_Å": {"Rh–Cu": 2.6, "Pt–Cu": 2.66}, "neighbours": {"Rh": "6 Cu at 2.60 Å and 6 Rh at 2.68 Å [cuboctahedron]", "Pt": "6 Cu at 2.66 Å and 6 Pt at 2.68 Å [cuboctahedron]", "Cu": "3 Rh at 2.60 Å, 3 Pt at 2.66 Å and 6 Cu at 2.68 Å [cuboctahedron]"}, "lowest_mixture_of_other_formulas": [{"formula": "PtCu3", "space_group": "Pm-3m", "share_of_atoms": 0.5, "formation_energy_eV_per_atom": -0.158, "structure_is_from": "the Materials Project"}, {"formula": "PtCu", "space_group": "R-3m", "share_of_atoms": 0.25, "formation_energy_eV_per_atom": -0.184, "structure_is_from": "the Materials Project"}, {"formula": "Rh", "share_of_atoms": 0.25}], "energy_above_that_mixture_meV_per_atom": 74}, "structure": {"cell": {"a": 2.683, "c": 25.511}, "sites": [["Rh", "3a", 0, 0, 0], ["Pt", "3b", 0, 0, 0.5], ["Cu", "6c", 0, 0, 0.2513]], "relaxed_in": "r²SCAN", "before_relaxation": {"source": "a calculated one from the Alexandria database", "space_group": "R-3m", "cell": {"a": 2.722, "c": 25.674}, "sites": [["Rh", "3a", 0, 0, 0], ["Pt", "3b", 0, 0, 0.5], ["Cu", "6c", 0, 0, 0.2509]]}}, "notes_on_the_results": {"notes": ["The magnetic order is undecided, since the lowest states are too close to rank with confidence."]}, "run_times": {"relaxation_and_ground_state": ["The learned potential PET-MAD, first guess at the structure, which DFT may not use (4 atoms): 16 s on 4 vCPUs (AMD EPYC).", "r²SCAN single point, 6 runs: from 4 s (4 atoms, 196 k-points, spin-polarised) to 22 s (8 atoms, 512 k-points, spin-polarised, light settings) on 4 vCPUs, summing to 68 s.", "r²SCAN single point, 2 runs (spin-polarised): 31 s (8 atoms, 2,700 k-points) and 62 s (16 atoms, 400 k-points, light settings) on 16 vCPUs (Intel Xeon).", "r²SCAN relaxation (4 atoms, 784 k-points, spin-polarised, 5 steps): 9 s on 4 vCPUs (AMD EPYC).", "r²SCAN relaxation, 3 runs (spin-polarised): from 32 s (4 atoms, 5,400 k-points, 5 steps) to 53 s (8 atoms, 2,700 k-points, 4 steps) on 16 vCPUs (Intel Xeon), summing to 2.0 min.", "r²SCAN single point, 2 runs (8 atoms, spin-polarised, light settings): 48 s (512 k-points) and 53 s (484 k-points) on 16 vCPUs (Intel Xeon).", "r²SCAN single point with band energies (4 atoms, 5,400 k-points, bands at 438 k-points, spin-polarised): 30 s on 16 vCPUs (Intel Xeon).", "r²SCAN single point with density of states (4 atoms, 2,646 k-points, spin-polarised): 22 s on 16 vCPUs (Intel Xeon).", "r²SCAN+SOC single point with density of states (4 atoms, 2,646 k-points): 56 s on 16 vCPUs (Intel Xeon).", "Together these used 2.0 vCPU-hours."]}}